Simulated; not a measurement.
{"material": "amorphous Si₂₅Se₆₀Te₁₅", "family": "infrared chalcogenide glasses", "design": {"base": "Se", "second": "Te", "second_percent": 15, "third": "Si", "third_percent": 25, "fourth": null, "fourth_percent": 0}, "nominal_atomic_percent": {"Se": 60.0, "Si": 25.0, "Te": 15.0}, "method": "One cell of this glass, which learned potentials quenched from the melt and DFT then relaxed. One cell's values scatter about the glass's. The melts were cooled under a load, which was chosen to bring six trial glasses near their measured densities. So fast a quench leaves more disorder than a real glass has, and the composition may really crystallise or unmix. VASP then calculated the cells in r²SCAN+rVV10 at one k-point, without spin. A learned potential proposes how the ions follow a strain or a field, and directions in which it slides are pinned. That can leave one cell's modulus a fifth too high. The moduli are Voigt's averages, an upper bound. Neighbours are counted within 0.4 Å of the sum of their covalent radii but not across four-membered rings, and their means are over the atoms. The mean bond length averages each kind of bond's median. The formation energy is from the elements' crystals and molecules, with no correction. The electrons' responses are plain r²SCAN's. The spectrum is of independent electrons on a finer mesh, with the empty bands raised by HSE06's shift. Tauc's line is fitted where α is 100,000 to 400,000 per cm. The index is at 1550 nm, from that spectrum alone. The index leaves out the defects' absorption, below the Tauc gap or under 0.25 eV in r²SCAN. A nearly gapless cell's index can be a fifth from the others'.", "check_against_measurements": {"summary": "Against measurements on chalcogenide films and glasses, this method's mean error, and its root-mean-square error in a change, were: density 3% low and 4% (32 cases, and 1 with no value); Young's modulus 14% low and 20% (32 cases); index 7% high and 11% (18 cases); dielectric constant κ 4% high and 24% (8 cases, and 2 with no value); Tauc gap 22% low and 29% (27 cases). Over amorphous materials of all sorts, they were 1% high and 2% for 50 bond lengths, and 1% high and 13% for 53 coordination numbers. Between like materials the Tauc gap did no better than predicting no change. There were too few cases to judge dielectric constant κ. No formation energy or thermal conductivity was compared.", "properties": {"density": {"bar": "met", "least_change_taken_as_resolved": "10%"}, "Young's modulus": {"bar": "missed, with an error in a change of 20%, against a bar of 13% and 44% for predicting no change", "least_change_taken_as_resolved": "22%"}, "refractive index": {"bar": "missed, with an error in a change of 11%, against a bar of 3.5% and 22% for predicting no change", "least_change_taken_as_resolved": "13%"}, "mean bond length": {"bar": "missed, with an error in a change of 2.7% among films, against a bar of 2% and 22% for predicting no change", "least_change_taken_as_resolved": "4%"}, "mean coordination number": {"bar": "missed, with an error in a change of 13% (15% among films), against a bar of 10% and 69% for predicting no change", "least_change_taken_as_resolved": "17%"}}, "failed": {"Tauc gap, between like materials": "an error in a change of 29%, against a bar of 9% and 24% for predicting no change"}}, "atoms_in_the_cell": {"Se": 60, "Si": 25, "Te": 15}, "density_g_per_cm3": 3.803, "youngs_modulus_gpa": 13.421, "mean_coordination": 2.52, "mean_bond_length_angstrom": 2.356, "formation_energy_ev_per_atom": -0.289, "static_dielectric_constant": 7.272, "refractive_index": 2.338, "tauc_gap_ev": 1.819, "bulk_modulus_gpa": 9.65, "shear_modulus_gpa": 5.291, "electronic_dielectric_constant": 5.464, "hse06_gap_between_levels_at_gamma_ev": 1.764, "failures": [], "structure_from_the_learned_potential": {"cubic_cell_side_angstrom": 14.662, "positions_angstrom": {"Se": [[6.464, 0.443, 3.742], [1.083, 10.446, 12.304], [4.531, 2.399, 5.616], [10.648, 14.598, 3.198], [3.441, 13.023, 10.864], [4.471, 6.372, 14.347], [4.374, 3.255, 2.177], [12.142, 2.42, 12.136], [2.965, 8.992, 2.814], [8.073, 5.231, 14.532], [4.497, 7.734, 7.812], [1.019, 1.15, 10.019], [1.177, 7.572, 10.366], [11.24, 0.809, 9.211], [7.055, 4.862, 7.52], [7.589, 8.224, 9.339], [9.883, 9.388, 0.336], [6.47, 5.138, 11.118], [2.268, 4.404, 7.57], [10.29, 5.018, 5.505], [4.658, 1.766, 9.907], [12.56, 11.096, 9.032], [2.139, 10.466, 8.486], [10.603, 2.587, 0.6], [1.248, 12.11, 1.458], [4.222, 6.042, 4.819], [9.937, 5.981, 11.08], [2.478, 0.235, 3.378], [1.377, 5.795, 2.353], [10.068, 13.213, 0.108], [7.349, 4.343, 3.711], [4.473, 9.379, 11.283], [4.075, 13.831, 0.019], [5.03, 2.661, 13.507], [0.598, 7.271, 14.152], [10.658, 11.281, 3.343], [6.814, 11.324, 14.39], [1.094, 7.417, 5.734], [11.659, 6.172, 14.514], [1.778, 1.149, 12.317], [12.454, 8.8, 11.889], [1.601, 11.452, 5.161], [14.13, 9.221, 2.974], [3.292, 13.999, 7.463], [12.391, 13.337, 11.808], [8.273, 11.118, 3.266], [0.521, 1.045, 6.88], [0.86, 4.207, 4.044], [2.911, 4.657, 11.514], [13.506, 5.348, 11.627], [14.39, 3.596, 0.241], [4.85, 11.945, 2.908], [12.981, 11.296, 0.227], [6.686, 8.179, 1.949], [7.402, 8.229, 12.885], [7.31, 14.582, 1.61], [7.604, 7.714, 5.548], [10.78, 6.379, 7.363], [8.959, 0.576, 12.283], [13.593, 0.228, 0.407]], "Si": [[5.862, 12.889, 1.089], [4.413, 1.425, 3.532], [12.652, 2.18, 14.34], [7.907, 9.997, 1.281], [5.115, 4.073, 4.161], [13.768, 5.549, 13.894], [1.332, 10.555, 3.114], [6.671, 7.126, 7.547], [1.166, 7.769, 3.483], [6.631, 7.016, 14.657], [0.052, 8.391, 12.195], [11.758, 6.663, 12.299], [10.871, 11.294, 1.045], [2.291, 9.551, 10.572], [11.076, 0.515, 11.468], [3.664, 12.164, 8.78], [2.126, 5.394, 5.533], [3.156, 13.206, 2.01], [3.057, 0.204, 9.559], [5.509, 9.2, 9.247], [12.245, 13.314, 14.091], [4.837, 4.804, 12.717], [8.079, 6.099, 12.414], [3.546, 2.484, 11.794], [8.055, 5.469, 5.537]], "Te": [[9.587, 2.715, 8.954], [7.867, 1.458, 7.046], [13.514, 9.036, 7.813], [11.526, 8.507, 6.074], [8.968, 13.687, 6.899], [9.038, 11.203, 11.335], [13.36, 2.794, 6.625], [11.156, 2.478, 3.062], [10.06, 10.306, 8.952], [14.5, 4.74, 8.225], [7.729, 13.554, 10.747], [13.78, 12.419, 5.256], [5.97, 11.416, 8.155], [11.336, 14.415, 5.616], [13.998, 13.499, 7.752]]}}, "structure_relaxed_by_dft": {"cubic_cell_side_angstrom": 14.753, "positions_angstrom": {"Se": [[6.51, 0.495, 3.642], [1.063, 10.451, 12.371], [4.501, 2.361, 5.628], [10.739, 14.568, 3.193], [3.416, 13.109, 10.997], [4.589, 6.346, 14.536], [4.317, 3.335, 2.23], [12.308, 2.422, 12.197], [2.951, 9.154, 2.915], [8.257, 5.385, 14.712], [4.453, 7.77, 7.948], [1.085, 1.18, 10.009], [1.135, 7.604, 10.365], [11.432, 0.944, 9.204], [6.989, 4.86, 7.608], [7.584, 8.215, 9.442], [9.948, 9.467, 0.256], [6.615, 5.046, 11.328], [2.166, 4.589, 7.697], [10.257, 5.056, 5.623], [4.736, 1.748, 10.042], [12.716, 11.119, 9.106], [2.15, 10.549, 8.572], [10.681, 2.596, 0.563], [1.266, 12.195, 1.448], [4.154, 6.066, 4.934], [10.002, 6.055, 11.178], [2.523, 0.227, 3.314], [1.366, 5.933, 2.401], [10.163, 13.276, 0.078], [7.274, 4.406, 3.794], [4.422, 9.377, 11.421], [4.072, 13.858, 14.689], [5.002, 2.628, 13.662], [0.633, 7.28, 14.166], [10.806, 11.224, 3.282], [6.894, 11.418, 14.425], [1.108, 7.574, 5.79], [11.789, 6.191, 14.58], [1.765, 1.216, 12.344], [12.532, 8.815, 11.899], [1.475, 11.629, 5.205], [14.193, 9.338, 2.979], [3.463, 14.035, 7.573], [12.501, 13.421, 11.837], [8.433, 11.342, 3.155], [0.755, 0.874, 6.942], [0.714, 4.322, 4.118], [3.043, 4.723, 11.61], [13.598, 5.367, 11.662], [14.494, 3.614, 0.231], [4.908, 12.041, 2.855], [13.102, 11.371, 0.14], [6.736, 8.334, 1.947], [7.411, 8.27, 12.943], [7.285, 14.74, 1.481], [7.541, 7.732, 5.677], [10.726, 6.468, 7.444], [9.131, 0.57, 12.306], [13.669, 0.217, 0.388]], "Si": [[5.89, 12.978, 1.016], [4.436, 1.45, 3.513], [12.744, 2.185, 14.419], [8.001, 10.116, 1.235], [5.045, 4.112, 4.245], [13.888, 5.551, 13.938], [1.286, 10.698, 3.168], [6.623, 7.124, 7.675], [1.151, 7.891, 3.524], [6.725, 7.108, 0.03], [0.035, 8.395, 12.225], [11.857, 6.684, 12.362], [10.994, 11.354, 0.983], [2.271, 9.568, 10.632], [11.232, 0.546, 11.463], [3.707, 12.211, 8.926], [2.018, 5.488, 5.613], [3.193, 13.275, 1.962], [3.127, 0.194, 9.654], [5.504, 9.182, 9.406], [12.339, 13.399, 14.121], [4.929, 4.788, 12.885], [8.18, 6.149, 12.558], [3.58, 2.511, 11.884], [8.012, 5.494, 5.642]], "Te": [[9.703, 2.776, 9.024], [7.826, 1.459, 7.305], [13.594, 9.115, 7.695], [11.514, 8.555, 6.094], [8.953, 13.797, 7.061], [9.216, 11.227, 11.436], [13.834, 2.665, 6.275], [11.046, 2.389, 3.056], [10.207, 10.427, 9.02], [14.407, 4.601, 8.121], [7.894, 13.566, 10.864], [13.728, 12.593, 5.294], [6.011, 11.418, 8.373], [11.27, 14.492, 5.663], [14.139, 13.547, 7.82]]}}, "run_times": ["melt and quench on a learned NEP in LAMMPS, and an anneal on PET-MAD-S 1.6, 6 runs (100 atoms): 828 to 1,254 s each on 4 vCPUs (AMD EPYC).", "r²SCAN+rVV10 relaxation in VASP, 6 runs (100 atoms): 381 to 926 s each on 16 vCPUs (AMD EPYC, Intel Xeon).", "r²SCAN response to a field in VASP, 4 runs (100 atoms): 1,078 to 2,632 s each on 16 vCPUs (AMD EPYC, Intel Xeon).", "r²SCAN+rVV10 force constants in VASP, 4 runs (100 atoms): 447 to 548 s each on 16 vCPUs (AMD EPYC, Intel Xeon).", "r²SCAN+rVV10 elastic constants in VASP, 6 runs (100 atoms): 773 to 1,281 s each on 16 vCPUs (AMD EPYC, Intel Xeon).", "HSE06 levels in VASP, 4 runs (100 atoms): 130 to 207 s each on 16 vCPUs (AMD EPYC).", "r²SCAN optical spectrum in VASP, 4 runs (100 atoms): 491 to 1,062 s each on 16 vCPUs (AMD EPYC)."]}